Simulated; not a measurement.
{"molecule": "Mo(NtBu)H2", "what": "The cross section and rate for the ionisation of (tert-butylimido)dihydridomolybdenum by electrons, with its polarisability, in the gas", "formula": "C4H11MoN", "ligands": {"NtBu": "tert-butylimido"}, "about": "Each species is calculated as one molecule in vacuum, in its lowest form found. Molecules are chosen to fill series, and some have never been made.", "series": ["The ions of M(NtBu)H2, in the gas", "The ions of Mo(NtBu)X2, in the gas", "The ions of Mo(NtBu)ₙH2, in the gas", "The ions of Mo(NtBu)Hₙ, in the gas"], "method": {"structure": "The lowest form found of the neutral, a triplet, from starts that the learned potential OrbMol-v2 proposed. It was relaxed in ωB97X-D3(BJ), in PySCF.", "cross_section": "The binary-encounter-Bethe (BEB) model of Kim and Rudd (Phys. Rev. A 50, 3954), a formula with no fitted constant, on the binding and kinetic energies of Hartree–Fock orbitals from PySCF 2.15.1. Those are in def2-TZVP. The level with the largest share (95%) of the orbital that ωB97X-D3(BJ)'s ion lacks is moved to ωB97M-V's vertical ionisation energy, as is any that lies above that, and the others keep Hartree–Fock's energies, which are often too deep. The rates depend strongly on those levels, so they're rougher than the peak. It's the total over all the ions that a collision gives, but leaves out excitation followed by autoionisation. Orbitals of like energies are listed together. Atoms beyond Ne have that basis uncontracted, and SBKJC core potentials, after Huo and Kim (Chem. Phys. Lett. 319, 576). Ionisation from those cores is left out.", "on_G₀W₀'s_levels": "The same sum, on ωB97X-D3(BJ)'s orbitals in that basis, with their binding energies from PySCF's G₀W₀ (density-fitted, by analytic continuation), and with no level moved. Each estimates a band of the photoelectron spectrum, without spin–orbit coupling, though beyond about 20 eV a real band often breaks up into satellites. Levels that DFT puts deeper than 40 eV only keep DFT's energies, and are marked so. A level's make-up is Löwdin's, in the free atoms' orbitals. Each spin has levels of its own, which only roughly stand for the ion's multiplets.", "dipole_and_polarisability": "ωB97M-V without its VV10 term, in PySCF, with all electrons in x2c-TZVPPall and diffuse functions. The polarisability is the electronic part alone, from the dipole in small static fields."}, "checks_against_measurements": ["On 1 measured peak cross section of a transition metal's compound, BEB on Hartree–Fock's levels is off by 0.30 Å² (2.0%), but that is too few to judge. BEB on G₀W₀'s levels is off by 9.7%.", "The rates, and the cross sections away from the peak, aren't checked.", "On 23 measured first photoelectron bands of transition metals' compounds (mostly closed shells), G₀W₀ is off by a mean of 0.25 eV (2.6%) and at most 0.7 eV, which passes the limit of 5% that was set beforehand. Their deeper levels aren't checked.", "On 16 measured polarisabilities (of hydrides, halides, three metallocenes and OsO4), ωB97M-V is off by a mean of 0.31 Å³ (3.6%), which passes the limit of 6% that was set beforehand, as do its trends. It had no case like this one, so this counts as unchecked."], "doubts": ["Some of these results are doubtful; see the notes after them."], "vertical_ionisation_energy_eV": {"ωB97M-V": 8.22, "PBE0-D3(BJ)": 8.21, "r²SCAN-D4": 8.15, "B2GP-PLYP-D3(BJ)": 8.34, "CCSD(T)": 8.29}, "Hartree–Fock_orbitals_[binding_eV,kinetic_eV,electrons]": [[9.2, 24.8, 1], [9.8, 35.8, 1, "moved to the ionisation energy"], [10.4, 21.8, 1], [11.1, 54.3, 1], [11.4, 45.6, 1], [11.9, 17.4, 1], [12.1, 36.7, 1], [12.3, 41.4, 2], [12.5, 28.5, 1], [13.5, 33.5, 2], [14.0, 34.1, 2], [14.3, 28.5, 2], [14.3, 39.8, 2], [15.3, 27.3, 3], [15.5, 28.4, 1], [16.8, 26.8, 2], [17.2, 29.3, 2], [17.4, 34.0, 2], [20.4, 43.6, 2], [25.8, 34.8, 4], [26.3, 48.2, 1], [27.9, 47.2, 1], [31.6, 40.6, 1], [32.8, 47.9, 1], [47.2, 51.6, 1], [48.2, 50.6, 1], [50.2, 49.1, 1], [53.4, 49.6, 3], [80.4, 33.1, 1], [84.1, 32.6, 1], [306.0, 435.9, 8], [424.0, 601.9, 2]], "BEB_cross_section_Å²": {"10 eV": 0.25, "12 eV": 0.809, "15 eV": 2.53, "20 eV": 6.45, "30 eV": 12.1, "50 eV": 16.6, "70 eV": 17.6, "100 eV": 17.2, "200 eV": 13.7, "500 eV": 8.04, "1000 eV": 4.88}, "its_peak": {"eV": 74, "Å²": 17.6}, "BEB_rate_coefficient_for_Maxwellian_electrons_m³_per_s": {"kT = 2 eV": {"value": 5e-16, "with_the_methods'_highest_and_lowest_ionisation_energies": [4.8e-16, 5.1e-16]}, "kT = 3 eV": {"value": 3.7e-15, "with_the_methods'_highest_and_lowest_ionisation_energies": [3.7e-15, 3.8e-15]}, "kT = 5 eV": {"value": 2.4e-14, "with_the_methods'_highest_and_lowest_ionisation_energies": [2.3e-14, 2.4e-14]}, "kT = 10 eV": {"value": 1.2e-13, "with_the_methods'_highest_and_lowest_ionisation_energies": [1.2e-13, 1.2e-13]}}, "on_G₀W₀'s_levels": {"G₀W₀_levels_[binding_eV,kinetic_eV,electrons,make-up]": [[8.4, 39.8, 1, "65% Mo 4d, 24% Mo 5s"], [8.7, 50.2, 1, "88% Mo 4d"], [9.2, 28.4, 2, "55% H 1s, 30% N 2p"], [10.7, 44.4, 2, "40% N 2p, 30% Mo 4d"], [11.0, 37.9, 1, "34% Mo 4d, 23% C 2p"], [11.2, 19.7, 1, "57% H 1s, 23% Mo 4d"], [11.3, 37.9, 1, "37% Mo 4d, 26% C 2p"], [11.5, 24.4, 1, "49% H 1s, 35% Mo 4d"], [12.7, 34.1, 4, "54% C 2p, 28% H 1s"], [13.1, 40.9, 2, "43% C 2p, 24% H 1s"], [13.5, 29.2, 2, "57% C 2p, 41% H 1s"], [14.3, 27.8, 4, "56% C 2p, 33% H 1s"], [15.6, 28.1, 4, "64% C 2p, 23% H 1s"], [15.9, 35.1, 2, "49% C 2p"], [18.1, 44.4, 2, "26% C 2p, 21% H 1s"], [22.7, 35.7, 4, "47% C 2s, 32% H 1s"], [23.3, 48.8, 2, "32% N 2s, 26% C 2s"], [27.1, 43.8, 2, "46% C 2s, 24% N 2s"], [44.3, 50.8, 2, "99% Mo 4p", "DFT's"], [46.5, 49.8, 4, "96% Mo 4p", "DFT's"], [72.8, 33.1, 2, "96% Mo 4s", "DFT's"], [280.0, 435.5, 8, "99% C 1s", "DFT's"], [392.6, 601.3, 2, "100% N 1s", "DFT's"]], "BEB_cross_section_Å²": {"10 eV": 0.371, "12 eV": 1.32, "15 eV": 3.74, "20 eV": 8.43, "30 eV": 14.7, "50 eV": 19.5, "70 eV": 20.3, "100 eV": 19.6, "200 eV": 15.4, "500 eV": 9.01, "1000 eV": 5.44}, "its_peak": {"eV": 71, "Å²": 20.3}, "BEB_rate_coefficient_for_Maxwellian_electrons_m³_per_s": {"kT = 2 eV": 7.2e-16, "kT = 3 eV": 5.2e-15, "kT = 5 eV": 3.1e-14, "kT = 10 eV": 1.5e-13}, "agreement": "Its first level, at 8.44 eV, is 2% above ωB97M-V's vertical ionisation energy without its spin–orbit shift. Its peak is 15% above that on Hartree–Fock's levels, and its rate at kT = 3 eV is 40% above theirs."}, "in_ωB97M-V": {"dipole_moment_D": 2.0, "mean_polarisability_Å³": 16.4}, "atoms_in_ωB97X-D3(BJ)_Å": "Mo 0.000 0.000 0.000; C 0.408 3.835 -0.370; C -0.776 2.941 -0.760; C -2.036 3.333 0.021; C -1.028 3.001 -2.272; N -0.423 1.578 -0.413; H 0.184 4.885 -0.616; H 0.605 3.764 0.711; H 1.316 3.533 -0.913; H -2.871 2.662 -0.234; H -2.331 4.366 -0.222; H -1.854 3.262 1.104; H -0.127 2.698 -2.825; H -1.851 2.326 -2.552; H -1.301 4.026 -2.572; H -0.636 -0.486 1.575; H 0.994 -0.778 -1.236", "notes_on_the_results": {"doubts": ["In the reference determinant of B2GP-PLYP-D3(BJ), Mo(NtBu)H2⁺ at the neutral's structure is a mixture of spins (⟨S²⟩ is 0.99, against 0.75 for a pure doublet), which makes B2GP-PLYP-D3(BJ) less sure."]}, "run_times": ["ωB97X-D3(BJ) relaxations of a neutral species, with its vibrations, and its single points in four functionals and with spin–orbit coupling, and its ions at that structure, its Hartree–Fock orbitals and its dipole in small fields, in PySCF (17 atoms): 1,838 s on 8 vCPUs (Intel Xeon).", "ωB97X-D3(BJ) single points of a neutral and its cation, with the neutral's Hartree–Fock orbitals and G0W0 levels, in PySCF (17 atoms): 168 s on 8 vCPUs (AMD EPYC)."]}